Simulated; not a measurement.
{"title": "Electromigration: the electrons' wind on Zr as it jumps into a vacancy of Zr4Al3", "method": "Plane-wave PAW DFT, at 570 eV with a Fermi–Dirac smearing of 0.1 eV and no spin–orbit coupling, in a cell of 189 sites at the cold lattice. r²SCAN relaxed this named jump's ends, from shaken starts, and its path, by a nudged elastic band of five images that also tried three routes to the side, and searched its start and top for lower electronic states. Other routes through the crystal weren't searched here. On a spline through that band, and with no further relaxation, 7 images (half of them by symmetry) gave self-consistent Hamiltonians on 3×3×3 k-points, which the program projected on s, p and d orbitals on 2×2×2. The highest energy is that of a parabola through the top three. The wind is from our own script, and not from that program. It sets each Hamiltonian into the infinite crystal, solves for the scattered waves at the Fermi level (broadened by 0.06 eV) to all orders, fills them as a current would with one relaxation time for all, in both spins, and sums their work on the atom and its yielding neighbours. Between images it interpolates the Hamiltonians by a cubic, and takes more points of that wherever the force peaks. PBEsol and RPBE take the same path, scaled to each one's own volume of the crystal, and start from the same spin state. This is a jump in the bulk, whereas atoms in a thin line mostly move along its boundaries and faces.", "our tests": "From cells of 64 sites to ones of 108 or 125, r²SCAN's K changed by 1 to 11% for the own atoms of Al, Cu and Mo, by 9 µΩ·cm (over half of a value near zero) for Rh's, and by 40% for Ni in NiAl. From about 100 sites to twice as many, it changed by 7% for that jump and by 4% for one of Al in CuAl2. Twice as many images changed it by 2% or less for Mn in Cu and Nb in Al3Nb, by 3 and 12 µΩ·cm (17% and nearly all, of values near zero) for Ir in IrAl and Rh in RhSi, and by 6 to 48% for Co in Cu, Rh, Ir, W and Co2Si, whose electronic state seems to switch on the way. A band of 11 images changed it by at most 5% in five crooked jumps, and twice the broadening raised Mo's by 11%. On unrelaxed jumps in PBEsol, a rough second route through the program's own linear response gave the force at the top within about 15% in Cu and Al and 35% in Mo. The single relaxation time is untested, and matters most where electrons and holes nearly cancel.", "lab check": "This method missed its lab check. Against 14 firmly measured effective charges times resistivities, nearly all in noble or simple metals, the main method had the wrong sign in 1 (sodium, whose cold cell distorted), and erred by a factor of 1.7 on average, with a wrong sign counted as tenfold. Against 14 less certain ones it had the wrong sign in 4, and the factor was 3.3. In transition metals its sign was wrong in 3 of 4. Most measurements include the direct force, and laboratories differ severalfold. We found none for Ru, Mo, Rh, Ir, W or a compound.", "host": {"formula": "Zr4Al3", "structure": "space group P6/mmm", "space group": "P6/mmm (191)", "a, b and c in r²SCAN, Å": [5.442, 5.442, 5.384]}, "jump": {"sites": "from the Zr site 2e to another", "length, Å": 2.8, "in units of a, b and c": [0.0, 0.0, -0.52], "its path, in r²SCAN": "With its copies this jump leads only among a few sites, so it carries no matter by itself."}, "result": {"about": "K is the current's work over the whole jump, divided by the jump's length, the charge e and the current density. It's negative where the atom is pushed along the electrons' flow, towards the anode, and K over the metal's resistivity is the wind's part of this jump's effective charge Z*. The field's direct force isn't in it. An element's measured Z* combines all the jumps that carry it through the crystal, and a solute's also has the flow of vacancies around it.", "the wind's coefficient K, in µΩ·cm, for a current along the jump": {"r²SCAN": -65, "PBEsol": -155, "RPBE": -140}, "K with the Fermi level 0.05 eV lower and higher, in r²SCAN": [-72, -35], "direction": "As calculated, with the current along the jump, the wind pushes it along the electrons' flow in each method, and their range is 75% of their mean. K's real sign may be the opposite, since this method often had the wrong sign against the few, uncertain measurements in transition metals. This record's doubts may reach the sign too.", "the size of its mean force at 10 MA/cm², in r²SCAN, eV/µm": 0.065, "the highest energy over the start, with no current, eV": {"r²SCAN": 0.36, "PBEsol": 0.3, "RPBE": 0.3}, "rates": {"about": "The common logarithm of (kT/h) exp(−E/kT), per second, for this jump once the vacancy is there, with the highest energy as E. The prefactor is assumed, so it may be a power of ten or two off. In our tests, larger cells changed such barriers by up to 7%, or by up to about 2.5 powers of ten at 105 °C.", "105 °C": {"r²SCAN": 8.1, "PBEsol": 8.9, "RPBE": 8.9}, "400 °C": {"r²SCAN": 10.5, "PBEsol": 10.9, "RPBE": 10.9}}}, "along the path, in r²SCAN": {"the atom's progress along the jump at each image, Å": [0.43, 0.74, 1.07, 1.4, 1.74, 2.07, 2.37], "energy at each image, eV": [0.0, 0.12, 0.3, 0.36, 0.3, 0.12, 0.0], "K in each stretch between images, µΩ·cm": [-202, -61, -31, -31, -61, -202], "its nearest atoms in r²SCAN, Å": {"at the start": ["1 Zr at 2.89", "3 Al at 2.93", "3 Al at 2.94"], "at the top": ["6 Al at 2.81"]}, "the whole defect's resistivity, µΩ·cm per at.%": {"by our script, with Ziman's formula, along the jump": {"at the start": 32.9, "at the middle image": 22.4}, "at the start, as a mean over directions": {"by that formula": 50.4, "by the program's own solver, in r²SCAN": 37.1}}}, "doubts": ["Some of these results are doubtful; see the notes after them."], "series": ["The electrons' wind on the host atoms in conductors for wiring"], "structures, in r²SCAN": {"crystal": {"primitive vectors, Å": [[0.0, 0.0, 5.3837], [5.4418, 0.0, 0.0], [-2.7209, 4.7128, 0.0]], "atoms, Å": ["Zr 0 0 1.4023", "Zr 0 0 3.9815", "Zr 0 3.1418 2.6919", "Zr 2.7209 1.5709 2.6919", "Al -1.3605 2.3564 0", "Al 2.7209 0 0", "Al 1.3605 2.3564 0"], "supercell, in primitive vectors": [[3, 0, 0], [0, 3, 0], [0, 0, 3]]}, "the jump's two sites, Å": [[0.0, 0.0, 1.4023], [0.0, 0.0, -1.4023]], "the atom and its nearest at the start, from its first site": ["Zr 0 0 -0.433", "Zr 0 0 2.461", "Al -1.381 2.392 -1.427", "Al 2.762 0 -1.427", "Al 1.381 2.392 -1.427", "Al 1.381 -2.392 -1.428", "Al -2.762 0 -1.427", "Al -1.381 -2.392 -1.427", "Zr 2.697 -1.558 1.239", "Zr -2.697 1.558 1.24", "Zr -0.001 3.116 1.239", "Zr 0.001 -3.116 1.24", "Zr 2.7 1.559 1.24", "Zr -2.7 -1.559 1.24", "Zr 0 0 -4.989"], "the atom and its nearest at the top, from its first site": ["Zr 0 0 -1.402", "Al -1.406 2.436 -1.402", "Al 2.813 0 -1.403", "Al 1.406 2.436 -1.402", "Al 1.407 -2.436 -1.402", "Al -2.813 0 -1.402", "Al -1.406 -2.436 -1.402", "Zr 0 0 2.226", "Zr 0 0 -5.03", "Zr 2.728 -1.576 1.236", "Zr -2.728 1.576 -4.04", "Zr -0.001 3.152 1.236", "Zr -2.728 1.576 1.237", "Zr 2.728 -1.576 -4.042", "Zr 0.001 -3.152 -4.041", "Zr 0.001 -3.152 1.237", "Zr -0.001 3.152 -4.041", "Zr 2.731 1.577 1.237", "Zr -2.731 -1.576 1.237", "Zr 2.731 1.576 -4.041", "Zr -2.731 -1.577 -4.041"]}, "notes_on_the_results": {"doubts": ["Our script's resistivity of the defect at rest is 36% above that of the program's own solver, so its models or its single relaxation time may not suit this case.", "The search found moments, which the wind's runs have, but the path was relaxed without them."]}, "run_times": ["r²SCAN relaxation of the perfect crystal (7 atoms): 14 s on 8 vCPUs (AMD EPYC).", "r²SCAN relaxations and nudged elastic band in the DFT code, in which at least one calculation stopped for want of memory (188 atoms): 11,766 s on 16 vCPUs (Intel Xeon Platinum 8488C).", "r²SCAN relaxations and nudged elastic band in the DFT code (188 atoms): 1,799 s on one H100.", "r²SCAN single points along a jump, with their models in local orbitals, in the DFT code (188 atoms): 8,477 s on 32 vCPUs (AMD EPYC).", "PBEsol stresses of the perfect crystal, for its volume, in the DFT code (7 atoms): 42 s on 8 vCPUs (AMD EPYC).", "PBEsol single points along a jump, with their models in local orbitals, in the DFT code (188 atoms): 7,283 s on 32 vCPUs (AMD EPYC 9755).", "RPBE stresses of the perfect crystal, for its volume, in the DFT code (7 atoms): 43 s on 8 vCPUs (AMD EPYC).", "RPBE single points along a jump, with their models in local orbitals, in the DFT code (188 atoms): 7,496 s on 32 vCPUs (AMD EPYC 9755).", "r²SCAN residual resistivity in the DFT code, in which at least one calculation stopped for want of memory: 2,078 s on 16 vCPUs (AMD EPYC).", "r²SCAN residual resistivity in the DFT code (188 atoms): 121 s on one H100."]}